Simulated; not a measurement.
{"property": "capture of carriers at a defect's level", "host": "Hf₀.₅Zr₀.₅O₂ in hafnia's polar orthorhombic form, with Hf and Zr in alternate (001) planes", "formula": "HfZrO4", "space_group": "Pc", "defect": "a vacancy of O next to a vacancy of Zr", "symbol": "v_O–v_Zr", "level": "(+2/+1)", "lies_on": "site 2 of O's 4 kinds (2 Hf and 1 Zr at a mean 2.11 Å in the crystal)", "method": "Every value is calculated by DFT, and not measured, in our plane-wave PAW DFT code. Each is under its method's name: the screened hybrid HSE06; DD-r²SCAN, which is r²SCAN with a share of 1/ε∞ = 0.205 of unscreened exact exchange; the middle-range hybrid HISS; or plain r²SCAN, whose gap is too narrow. The cell has 144 sites, on r²SCAN's lattice, with one mean-value k-point and smooth cutoffs centred on 510 eV (HSE06 and HISS) and 540 eV (DD-r²SCAN and r²SCAN). Each charge's start came from a search of many sites, shapes and spins in r²SCAN and HSE06, on an earlier build. HSE06 relaxed those starts. To find two states that a downhill path joins, one charge's structure is then given the other charge and relaxed. Each method relaxed both states at those spins, and followed each along the line through the minima, with closed shells kept unpolarised. Lower electronic states were searched for at both minima's structures, and not at the other points. The points take a looser SCF tolerance than the default, which moved a test's energy by under 0.2 meV. Where the carrier leaves its orbital on the defect, the difference of the two curves is extended as a straight line. Levels have Kumagai and Oba's correction (Phys. Rev. B 89, 195205), and count from that method's own band edges. The ions beyond the cell are added, as a second vibration that a point charge displaces, to the relaxation energies, Huang–Rhys factors, light, barriers and cross-sections. Cross-sections follow Alkauskas, Yan and Van de Walle (Phys. Rev. B 90, 075202), on each method's anharmonic curves. All take HSE06's electron–phonon coupling with the bands within 26 meV of the edge, uncorrected for the cell's charge, and a point charge's Sommerfeld factor at HSE06's harmonic mean mass. That analysis is by our own code. There is no spin–orbit coupling, dispersion term, vibrational entropy or narrowing of the gap by vibrations.", "lab_check": {"result": "This kind missed most of the marks that were set before it was compared with measurements. Only its levels passed. The figures are HSE06's, mostly for Si, Ge and GaN, and no gate oxide or silicon nitride was checked.", "levels": "Passed in HSE06 and DD-r²SCAN, and missed in the other two. 55 of 57 were found, and missed by 0.13 eV on average (10% of the gap), and by up to 0.67. DD-r²SCAN's missed by 0.13, HISS's by 0.18 and r²SCAN's by 0.28. Differences within a host missed by 0.14 eV, which is 90% of their mean size, though those over 0.2 eV had the right sign in 93% of pairs. The only three in oxides (Ga₂O₃ and ZnO) were all about 0.4 eV too shallow (34 to 71% of their depth). HSE06's gaps of GaN and AlN are 8% too narrow, and the other hybrids' 5 to 16% too wide. Oxides' gaps may be further off.", "relaxation_energies": "Missed. 20 were too large by 0.17 eV on average (53% of the measured mean), as an offset and not a factor, and the other hybrids' were larger still. In GaN about 0.07 eV of that comes from how the measured ones are defined. Changes within a host were good to 28%, and those over 0.1 eV had the right sign in 96% of pairs. Ten phonon energies were 37% too low, largely as they leave out the ions beyond the cell.", "light": "Missed. All 16 energies were too low, by 0.45 eV on average (17%; DD-r²SCAN's missed by 12% and HISS's by 11%) and by up to 1.3 in ZnO, though changes over 0.2 eV within a host all had the right sign. Ten widths in GaN were within 11% on average, but their order was unreliable.", "cross_sections": "Missed badly. 30 of 44 got a value. The 16 that release under three times their relaxation energy were off by a median factor of 10, and by up to 10⁵. The other 14 were off by a median factor of about 6,000, and by up to 10¹⁰ or more, nearly all too low, as were all 7 at attractive centres.", "barriers": "Missed. The cross-sections' own had a value for only 11, which missed by 0.02 eV on average, or as much as their size. Of the 16 classical barriers on the curves, 8 were under 0.1 eV, and the rest were 0.12 to 2.3 eV. So a high barrier or a small cross-section here doesn't show that the real capture is slow."}, "known_error": "A random sample, of 69 levels of 25 defects, was repeated in HSE06 in a cell about twice as large, at one k-point. In gaps over 2 eV the levels moved by 0.3% of the gap on average, the relaxation energies by 1.5% of their mean and the barriers by 5% of theirs. In narrower gaps those were 1.3%, 7% and 27%, the last mostly in a few cases. Cross-sections typically moved under twofold, but at worst by over 10⁵ (in Ge). By the later, fuller set of those repeats, about one in nine distances between the minima, and one in seven Huang–Rhys factors, moved by 10% or more. Searching 26 crossings in all coordinates changed their barriers by about 20% of their mean, and lowered 5 by over 0.1 eV. In a small cell, VASP's HSE06 repeated 172 sums of the two relaxation energies to 0.3% of their mean in the wider gaps, and to 0.5% in the narrower. In one more it ended in another electronic state, and was 55% higher. A barrier that rests on an extended curve is rough. Searching 61 defects again, with three times the random moves, found a lower state at 7 of their 183 stable charges (4%).", "definitions": "Q is the mass-weighted distance along the straight line from the higher charge's minimum (x = 0) to the lower's (x = 1). A charge's relaxation energy is its energy at the other's structure above its own minimum. Its phonon energy is from the cell's curvature along Q about that minimum, and its Huang–Rhys factor counts the phonons in its relaxation. A barrier on the curves is the least classical energy at which the two states meet, with the carrier at its band's edge. Tunnelling or a crossing off the line can make a real activation energy far lower, and a repulsive centre's field adds to it. Marcus's is (released − λ)²/4λ, for the mean relaxation energy λ, where the two are within twofold. A capture is inverted if it releases more than the final charge's relaxation energy. Light's energies are vertical ones, between the level and that band's edge. They're given where they lie in the gap and both charges keep the carrier on the defect, and don't show that it glows. A width is at half height, for a Gaussian. It takes one vibration along the line for all those in the cell, and so is narrower than they would give wherever soft and stiff ones both take part. A cross-section is for direct capture by many phonons alone, into one final structure, and is the coefficient over √(3kT/m), with the density-of-states mass. It leaves out capture through excited or hydrogen-like states, other vibrations, Auger capture and light, so a real one can be far larger. The carrier is taken to be in its band, though many oxides trap holes by themselves. A host's atom between the sites, with an empty site beside it, has sometimes just swung aside by about 1 Å, with its bonds whole. A small v is a vacancy.", "notes_with_values_in_HSE06_unless_they_name_another_method": ["In this host HSE06 traps a hole with no defect, about 0.35 eV from its band's edge. So a defect binds one only by as much as its level is deeper than that.", "Some of these results are doubtful; see the notes after them."], "band_gap_eV": {"HSE06": 5.62, "DD-r²SCAN": 6.33, "HISS": 6.49, "r²SCAN": 4.47}, "level_above_valence_band_eV": {"HSE06": -0.11, "DD-r²SCAN": 0.2, "HISS": 0.24, "r²SCAN": -0.49}, "distance_between_the_minima_u½Å": {"HSE06": 5.21, "DD-r²SCAN": 6.92, "HISS": 5.8, "r²SCAN": 3.66}, "longest_move_of_an_atom_Å": {"HSE06": 0.98, "DD-r²SCAN": 0.87, "HISS": 1.13, "r²SCAN": 0.6}, "part_of_each_relaxation_energy_from_ions_beyond_the_cell_eV": 0.29, "states": [{"charge": 2, "net_spin_μB": 0, "structure_in_HSE06": "One O lies between the sites, with 1 O at 1.20 Å and 1 Zr at 2.83 Å. A 7-fold site of Zr is empty, 1.13 Å from the O. A 3-fold site of O is empty, 1.99 Å from the O. A 3-fold site of O is empty, 1.23 Å from the O. Of the host's other atoms, these have drawn apart: Zr–O from 2.16 to 2.97 Å.", "relaxation_energy_eV": {"HSE06": 1.08, "DD-r²SCAN": 1.27, "HISS": 1.58, "r²SCAN": 0.52}, "phonon_energy_meV": {"HSE06": 18, "DD-r²SCAN": 45, "HISS": 20, "r²SCAN": 22}, "Huang_Rhys_factor": {"HSE06": 48.0, "DD-r²SCAN": 25.0, "HISS": 67.0, "r²SCAN": 14.0}}, {"charge": 1, "net_spin_μB": 1, "structure_in_HSE06": "One O lies between the sites, with 1 O at 1.31 Å and 1 Hf at 2.42 Å. A 7-fold site of Zr is empty, 1.56 Å from the O. A 3-fold site of O is empty, 2.54 Å from the O. A 3-fold site of O is empty, 1.10 Å from the O.", "relaxation_energy_eV": {"HSE06": 1.79, "DD-r²SCAN": 5.33, "HISS": 2.15, "r²SCAN": 1.83}, "phonon_energy_meV": {"HSE06": 32, "DD-r²SCAN": 35, "HISS": 37, "r²SCAN": 36}, "Huang_Rhys_factor": {"HSE06": 50.0, "DD-r²SCAN": 150.0, "HISS": 54.0, "r²SCAN": 46.0}}], "electron_capture": {"reaction": "v_O–v_Zr(+2) + e⁻ → v_O–v_Zr(+1)", "centre": "attractive", "energy_released_eV": {"HSE06": 5.72, "DD-r²SCAN": 6.13, "HISS": 6.25, "r²SCAN": 4.95}, "barrier_rests_on_an_extended_curve_in": "DD-r²SCAN and r²SCAN", "barrier_on_the_curves_eV": {"HSE06": "not found, as the level stops moving", "DD-r²SCAN": "0.0 to 0.2, by where the extension begins", "HISS": "not found, as the level stops moving"}, "Marcus's_barrier_eV": {"HSE06": "over 2.5", "HISS": "over 2.5"}, "emitted_light_eV": {"HSE06": 3.94, "DD-r²SCAN": 0.8, "HISS": 4.1, "r²SCAN": 3.12}, "its_width_at_0_K_eV": {"HSE06": 0.43, "HISS": 0.4, "r²SCAN": 0.68}, "no_cross_section": "The curves give none."}, "hole_capture": {"reaction": "v_O–v_Zr(+1) + h⁺ → v_O–v_Zr(+2)", "centre": "repulsive", "energy_released_eV": {"HSE06": -0.11, "DD-r²SCAN": 0.2, "HISS": 0.24, "r²SCAN": -0.49}, "Marcus's_barrier_eV": {"HSE06": 0.41, "HISS": 0.35}, "absorbed_light_that_frees_the_carrier_eV": {"HSE06": 1.68, "DD-r²SCAN": 5.53, "HISS": 2.39, "r²SCAN": 1.35}, "direct_multiphonon_cross_section_at_300_K_cm²": {"HSE06": 2.9e-24, "HISS": 2.4e-23}, "its_range_among_the_hybrids_in_decades": 0.9, "in_HSE06": {"coupling_eV_per_u½Å": 0.02, "coupling_taken_at": "v_O–v_Zr(+2)", "Sommerfeld_factor_at_300_K": 0.016, "coefficient_at_300_K_cm³_per_s": 2.2e-17, "cross_section_cm²": {"150 K": "under 1e-24", "450 K": 1.6e-21}}}, "agreement_between_methods": {"the_level_lies": {"outside the gap": "HSE06 and r²SCAN", "in the gap's lower half": "DD-r²SCAN and HISS"}, "the_electron's_capture_is": {"inverted": "HSE06, DD-r²SCAN, HISS and r²SCAN"}, "the_hole's_capture_is": {"not inverted": "HSE06, DD-r²SCAN, HISS and r²SCAN"}, "range_of_λ_among_the_hybrids_as_percent_of_its_mean": 85}, "atoms_in_HSE06": {"orbital_that_takes_the_carrier": "By Löwdin's projections at x = 0.44 and one k-point, which can make like atoms differ, it has 42% on O2 (mostly p), 38% on O1 (mostly p) and 5% on O4 (mostly p), and 1% on the half of the atoms that is furthest from the defect.", "bonds_and_near_distances_that_change_most_Å_from_+2_to_+1": ["Hf3–O1 3.190 → 2.366", "Zr1–O2 3.580 → 2.946", "Zr1–O1 2.829 → 2.269", "O2–O6 2.744 → 3.267", "O2–O3 3.153 → 3.585", "Zr2–O2 2.975 → 3.352", "Hf4–O2 2.582 → 2.418", "Hf5–O11 2.369 → 2.247", "O1–O2 1.20 → 1.31", "O4–O2 3.077 → 3.172"], "columns": "atom | place at x = 0, in Å from the defect's middle | move to x = 1, in Å | moments at x = 0 and 1, in μB | Bader charges likewise", "nearest_atoms": ["O1 | 0.06 -0.16 -0.39 | -0.77 -0.19 -0.57 | 0.00 0.33 | -0.08 -0.52", "O2 | 1.13 -0.44 -0.86 | -0.57 -0.24 -0.03 | 0.00 0.57 | -0.09 -0.29", "Zr1 | -1.95 -2.13 -0.15 | 0.02 0.04 -0.02 | 0.00 0.02 | 2.70 2.72", "O3 | 2.24 1.77 1.09 | 0.01 0.00 0.00 | 0.00 0.00 | -1.32 -1.32", "O4 | -0.46 2.09 -1.61 | -0.01 0.14 -0.03 | 0.00 0.01 | -1.32 -1.34", "Hf1 | 1.20 -2.19 2.43 | 0.00 0.01 -0.02 | 0.00 0.00 | 2.74 2.74", "Hf2 | -1.67 0.85 2.38 | 0.00 -0.01 -0.01 | 0.00 0.00 | 2.73 2.73", "O5 | -0.55 2.03 1.16 | 0.01 -0.02 -0.01 | 0.00 0.00 | -1.33 -1.34", "Hf3 | -1.60 0.87 -2.91 | 0.08 -0.03 0.07 | 0.00 0.00 | 2.75 2.77", "O6 | 2.45 1.83 -1.62 | 0.01 0.03 0.00 | 0.00 0.00 | -1.30 -1.32", "O7 | 2.60 -0.93 1.50 | 0.01 0.00 0.00 | 0.00 0.00 | -1.37 -1.38", "O8 | -3.44 -0.94 -0.99 | -0.08 -0.03 0.04 | 0.00 0.00 | -1.38 -1.37", "O9 | -2.26 -0.87 1.46 | -0.05 -0.03 0.06 | 0.00 0.00 | -1.38 -1.39", "O10 | -0.89 -0.37 3.89 | 0.00 0.00 0.00 | 0.00 0.00 | -1.39 -1.39", "O11 | -0.32 -2.80 -1.47 | 0.01 -0.16 -0.03 | 0.00 0.02 | -1.40 -1.38", "Hf4 | 1.03 -2.01 -2.91 | -0.02 0.03 0.03 | 0.00 0.01 | 2.75 2.76", "Zr2 | 3.56 -1.97 -0.09 | -0.01 0.01 0.00 | 0.00 0.00 | 2.72 2.72", "Hf5 | -1.56 -4.34 -2.78 | 0.01 -0.01 0.01 | 0.00 0.00 | 2.78 2.79"]}, "curves_in_HSE06": {"columns": "x | Q in u½Å | the cell's energy in eV above its own minimum, of v_O–v_Zr(+2) | of v_O–v_Zr(+1). Brackets mark a point that the curve leaves out, as one charge's electrons are changing their state there or before it, and a dash one that wasn't obtained.", "points": ["-1.14 | -5.95 | 2.637 | (4.858)", "-0.91 | -4.74 | 1.472 | 3.602", "-0.61 | -3.18 | 0.550 | 2.584", "-0.31 | -1.59 | 0.111 | 1.968", "0.00 | 0.00 | 0.000 | 1.501", "0.11 | 0.58 | 0.012 | 1.325", "0.22 | 1.16 | 0.046 | 1.136", "0.33 | 1.73 | 0.101 | 0.936", "0.44 | 2.31 | 0.176 | 0.727", "0.56 | 2.89 | 0.272 | 0.517", "0.67 | 3.47 | 0.384 | 0.319", "0.78 | 4.05 | 0.510 | 0.154", "0.89 | 4.63 | 0.647 | 0.041", "1.00 | 5.21 | 0.795 | 0.000", "1.21 | 6.29 | 1.118 | 0.162", "1.40 | 7.27 | (1.520) | 0.610", "1.60 | 8.31 | – | 1.396", "1.81 | 9.43 | – | 2.581"]}, "host_crystal": {"primitive_cell_Å": ["0.0000 5.0511 0.0000", "-0.0077 0.0000 5.0781", "5.2654 0.0000 -0.0080"], "supercell_matrix": [[-2, 1, -1], [1, -2, -1], [-1, -2, 1]], "nearest_image_Å": 12.5, "means_over_directions_in_r²SCAN": {"optical_permittivity": 4.88, "static_permittivity": 23.6, "mean_longitudinal_optical_phonon_meV": 83}, "masses_of_one_band_and_valley_in_HSE06": {"electron": {"density_of_states": 1.8, "harmonic_mean": 1.8}, "hole": {"density_of_states": 2.5, "harmonic_mean": 1.7}}}, "notes_on_the_results": {"notes_with_values_in_HSE06_unless_they_name_another_method": ["This v_O–v_Zr(+2) lies 1.42 eV above the lowest that was found at that charge, which lies on site 3 of O's 4 kinds (2 Hf and 2 Zr at a mean 2.19 Å in the crystal). The level between the two charges' lowest states, which needs a change of site, is at 1.31 eV from the valence band's edge.", "At its own structure v_O–v_Zr(+2) has a lower electronic state than the one whose values are given: by 1.01 eV in HSE06 (net spin 2 μB), 1.11 eV in HISS (net spin 2 μB) and 0.08 eV in r²SCAN (net spin 0 μB).", "At the other charge's structure v_O–v_Zr(+2) has a lower electronic state than the one whose values are given: by 0.80 eV in HSE06 (net spin 2 μB), 1.00 eV in DD-r²SCAN (net spin 2 μB), 1.19 eV in HISS (net spin 0 μB) and 0.51 eV in r²SCAN (net spin 2 μB).", "In HSE06 and r²SCAN the level lies outside the gap, so one of the two charges would give up its carrier to a band.", "In HSE06 and HISS the level stops moving along the line before it reaches the conduction band. An excited state, which an extended curve may follow, or other motions could still take it there, so this doesn't show that electrons are captured slowly.", "In HSE06, DD-r²SCAN, HISS and r²SCAN an atom moves by over 0.6 Å, so one straight vibration describes the change only roughly.", "In DD-r²SCAN and r²SCAN an atom ended over 0.25 Å from its start, so the values are for another structure than HSE06's.", "In DD-r²SCAN the carrier changes its orbital on the defect between the minima. The curves keep to one orbital, so barriers beyond that change are less sure.", "With no defect, this host traps two holes in HSE06 as an O–O bond, and this level is little deeper than that, if at all. "]}, "run_times": ["HSE06 relaxation and search for lower electronic states in our DFT code, 4 runs (142 atoms): 31 to 145 s each on one H100.", "HSE06 in our DFT code: both charges' relaxations, the points of both curves, and the searches for lower electronic states (142 atoms): 410 s on one H100.", "HSE06 relaxation of the perfect supercell, and band edges in the primitive cell, in our DFT code (144 atoms): 24 s on one H200.", "HSE06 electron–phonon couplings with the band edges in our DFT code (142 atoms): 85 s on one H100.", "DD-r²SCAN in our DFT code: both charges' relaxations, the points of both curves, and the searches for lower electronic states (142 atoms): 453 s on one H100.", "DD-r²SCAN relaxation of the perfect supercell, and band edges in the primitive cell, in our DFT code (144 atoms): 24 s on one H200.", "HISS in our DFT code: both charges' relaxations, the points of both curves, and the searches for lower electronic states (142 atoms): 460 s on one H100.", "HISS relaxation of the perfect supercell, and band edges in the primitive cell, in our DFT code (144 atoms): 34 s on one H200.", "r²SCAN in our DFT code: both charges' relaxations, the points of both curves, and the searches for lower electronic states (142 atoms): 3,894 s on 32 vCPUs (Intel Xeon 6975P-C).", "r²SCAN relaxation of the perfect supercell, and band edges in the primitive cell, in our DFT code (144 atoms): 17 s on 32 vCPUs (AMD EPYC)."]}